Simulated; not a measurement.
{"formula": "NH4(H3PO4)(H2PO4)", "space_group": "P2_1/c", "property": "electric field gradients and quadrupole couplings", "method": {"name": "r²SCAN+rVV10", "program": "dft", "known_error": "In our tests on 74 crystals, 83 quadrupole couplings of various elements lay typically 10% from the measured ones, and within 25% four times in five, though small ones can be far off."}, "notes": ["The gradients are for atoms at rest. Vzz is the tensor's principal value of largest size. A coupling is the size of eQVzz/h, for the isotope's tabulated quadrupole moment Q (Stone, IAEA, INDC(NDS)-0833, 2021). A site's number counts its element's sites in the structure's order.", "Our tests had no ²H, and no ¹⁴N in a molecule. Where water or a CH₃, NH₃ or NH₄ group turns, a measured coupling is an average, and can be far smaller.", "The remaining notes are on the crystal's structure and ground state.", "In a crystal of molecules, the gap in r²SCAN+rVV10 was typically 35 to 45% narrower than by G₀W₀ in our tests."], "caution": "Some of these results are doubtful; see the notes after them.", "values": {"sites": {"N": {"Vzz_1e21_V_per_m2": -0.89, "asymmetry": 0.86, "Vzz_axis": "towards a neighbouring H", "isotope": "14N", "quadrupole_coupling_size_MHz": 0.438, "highest_NQR_line_MHz": 0.423}, "H1": {"Vzz_1e21_V_per_m2": 1.96, "asymmetry": 0.12, "isotope": "2H", "quadrupole_coupling_size_MHz": 0.135, "highest_NQR_line_MHz": 0.105}, "H2": {"Vzz_1e21_V_per_m2": 2.59, "asymmetry": 0.14, "isotope": "2H", "quadrupole_coupling_size_MHz": 0.179, "highest_NQR_line_MHz": 0.14}, "H3": {"Vzz_1e21_V_per_m2": 2.85, "asymmetry": 0.02, "isotope": "2H", "quadrupole_coupling_size_MHz": 0.197, "highest_NQR_line_MHz": 0.149}, "H4": {"Vzz_1e21_V_per_m2": 3.27, "asymmetry": 0.02, "isotope": "2H", "quadrupole_coupling_size_MHz": 0.226, "highest_NQR_line_MHz": 0.17}, "H5": {"Vzz_1e21_V_per_m2": 2.52, "asymmetry": 0.01, "isotope": "2H", "quadrupole_coupling_size_MHz": 0.174, "highest_NQR_line_MHz": 0.131}, "H6": {"Vzz_1e21_V_per_m2": 1.41, "asymmetry": 0.14, "isotope": "2H", "quadrupole_coupling_size_MHz": 0.097, "highest_NQR_line_MHz": 0.076}, "H7": {"Vzz_1e21_V_per_m2": 3.06, "asymmetry": 0.01, "isotope": "2H", "quadrupole_coupling_size_MHz": 0.211, "highest_NQR_line_MHz": 0.159}, "H8": {"Vzz_1e21_V_per_m2": 2.78, "asymmetry": 0.12, "isotope": "2H", "quadrupole_coupling_size_MHz": 0.192, "highest_NQR_line_MHz": 0.15}, "H9": {"Vzz_1e21_V_per_m2": 2.43, "asymmetry": 0.11, "isotope": "2H", "quadrupole_coupling_size_MHz": 0.168, "highest_NQR_line_MHz": 0.131}, "P1": {"Vzz_1e21_V_per_m2": 2.77, "asymmetry": 0.92}, "P2": {"Vzz_1e21_V_per_m2": -2.35, "asymmetry": 0.57}, "O1": {"Vzz_1e21_V_per_m2": 10.6, "asymmetry": 0.78, "isotope": "17O", "quadrupole_coupling_size_MHz": 6.56, "highest_NQR_line_MHz": 1.8}, "O2": {"Vzz_1e21_V_per_m2": 8.23, "asymmetry": 0.46, "isotope": "17O", "quadrupole_coupling_size_MHz": 5.09, "highest_NQR_line_MHz": 1.47}, "O3": {"Vzz_1e21_V_per_m2": 11.3, "asymmetry": 0.87, "isotope": "17O", "quadrupole_coupling_size_MHz": 7.01, "highest_NQR_line_MHz": 1.89}, "O4": {"Vzz_1e21_V_per_m2": 8.48, "asymmetry": 0.42, "isotope": "17O", "quadrupole_coupling_size_MHz": 5.25, "highest_NQR_line_MHz": 1.53}, "O5": {"Vzz_1e21_V_per_m2": 10.6, "asymmetry": 0.64, "isotope": "17O", "quadrupole_coupling_size_MHz": 6.56, "highest_NQR_line_MHz": 1.84}, "O6": {"Vzz_1e21_V_per_m2": 11.7, "asymmetry": 0.78, "isotope": "17O", "quadrupole_coupling_size_MHz": 7.24, "highest_NQR_line_MHz": 1.99}, "O7": {"Vzz_1e21_V_per_m2": 11.3, "asymmetry": 0.74, "isotope": "17O", "quadrupole_coupling_size_MHz": 7.01, "highest_NQR_line_MHz": 1.94}, "O8": {"Vzz_1e21_V_per_m2": 8.18, "asymmetry": 0.25, "isotope": "17O", "quadrupole_coupling_size_MHz": 5.06, "highest_NQR_line_MHz": 1.5}}}, "structure": {"cell": {"a": 10.004, "b": 7.602, "c": 9.542, "beta": 102.96}, "sites": [["N", "4e", 0.235, 0.2469, 0.003], ["H", "4e", 0.0742, 0.5069, 0.6825], ["H", "4e", 0.102, 0.7095, 0.0204], ["H", "4e", 0.1833, 0.2269, 0.0835], ["H", "4e", 0.2003, 0.1411, 0.4478], ["H", "4e", 0.2155, 0.1397, 0.9341], ["H", "4e", 0.2653, 0.5472, 0.2323], ["H", "4e", 0.3377, 0.239, 0.5469], ["H", "4e", 0.4193, 0.6864, 0.4854], ["H", "4e", 0.4269, 0.5244, 0.8337], ["P", "4e", 0.0753, 0.6985, 0.3005], ["P", "4e", 0.4446, 0.6933, 0.1948], ["O", "4e", 0.0722, 0.1273, 0.1961], ["O", "4e", 0.0733, 0.7012, 0.6629], ["O", "4e", 0.1093, 0.6614, 0.9243], ["O", "4e", 0.1739, 0.5443, 0.3225], ["O", "4e", 0.3353, 0.547, 0.1638], ["O", "4e", 0.4116, 0.6523, 0.5844], ["O", "4e", 0.4203, 0.1083, 0.3299], ["O", "4e", 0.4576, 0.7275, 0.8422]], "relaxed_in": "r²SCAN+rVV10", "starting_structure": "a measured one from the Crystallography Open Database"}, "ground_state": {"method": "r²SCAN+rVV10", "program": "dft", "energy_above_hull_meV_per_atom": 0, "magnetic_order": "none"}, "notes_on_the_results": {"notes": ["By Löwdin's projections, N's p orbital along the axis of Vzz holds 1.43 electrons, and the two across it 1.40 each on average. These counts move charge from anions to cations, so they compare only between sites with like neighbours, and to about 0.03 electron. In our tests an imbalance of under 0.2 electron followed the gradient poorly.", "Where the asymmetry is near 1, Vzz's sign and axis say little."]}, "run_times": {"this_property": ["r²SCAN+rVV10 single point with electric field gradients (80 atoms, 54 k-points): 29 s on 16 vCPUs (Intel Xeon).", "r²SCAN+rVV10 single point (80 atoms, 54 k-points): 59 s on 16 vCPUs (Intel Xeon).", "Together these used 23 vCPU-minutes."]}}